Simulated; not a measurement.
{"formula": "NaLiPaBr6", "space_group": "P-31c", "property": "magnetic ground state among collinear orders", "method": {"name": "r²SCAN+rVV10", "program": "dft", "known_error": "On compounds of Ce, Yb and the actinides in our tests, it told rightly whether a magnet has a net moment or is an antiferromagnet in 29 of 41, and gave moments to 30 of 43 that have no magnetic order. Its competing phases and elements may have used any of our builds. Put on one zero, their energies agreed within 0.13 meV per atom in nine of ten, but about one magnetic run in fifty ended in another state."}, "notes": ["The moments are spins alone, and a site's is that within a sphere whose radius is about 0.4 of its atom's shortest bond.", "The values with spin–orbit coupling rest on a further run, with no atom moved and the spins started along c. All the others leave it out.", "Few compounds of Pa have been made, so a missing competing phase is likelier than usual.", "A partly filled 5f shell has several states in r²SCAN, and a calculation can end in one that is up to 0.1 eV per atom above the lowest, with another gap and another ranking of the magnetic orders.", "The moments on protactinium are the spins alone, without the orbital moment, which opposes the spin and is usually as large or larger. The real moments on protactinium, and their order, may be quite different, or they may vanish.", "r²SCAN puts the filled 5f levels of protactinium too high and the empty ones too low, so the real gap may be much wider than r²SCAN's, as it was by 1.5 to 2 eV in our tests of three dioxides.", "With spin–orbit coupling a gap in r²SCAN+rVV10 is usually too narrow, so it needn't be nearer the real one than the gap without."], "caution": "Some of these results are doubtful; see the notes after them.", "structure": {"cell": {"a": 6.98, "c": 12.962}, "sites": [["Na", "2b", 0, 0, 0], ["Li", "2c", "1/3", "2/3", 0.25], ["Pa", "2d", "2/3", "1/3", 0.25], ["Br", "12i", 0.0074, 0.3531, 0.1276]], "relaxed_in": "r²SCAN+rVV10", "starting_structure": "a calculated one from the Alexandria database"}, "values": {"magnetic_order": "ferromagnetic", "kind_of_order_is_decided_in_this_method": false, "net_moment_μB_per_formula_unit": 1.0, "magnetisation_T": 0.043, "site_moments_μB": {"Pa": 0.97}, "with_spin_orbit": {"sizes_of_spin_moments_μB": {"Pa": 0.9}, "net_spin_moment_μB_per_formula_unit": 0.93}, "without_it_on_the_same_k_points": {"sizes_of_spin_moments_μB": {"Pa": 0.97}, "net_spin_moment_μB_per_formula_unit": 1.0}, "list_of_orders": [{"order": "spins opposed in none of the Pa–Pa pairs at 6.98 Å and all at 7.63 Å", "energy_meV_per_magnetic_atom": 0.0}, {"order": "spins opposed in none of the Pa–Pa pairs at 6.98 Å and half at 7.63 Å", "energy_meV_per_magnetic_atom": 0.0}, {"order": "parallel spins", "energy_meV_per_magnetic_atom": 0}, {"order": "spins opposed in 2/3 of the Pa–Pa pairs at 6.98 Å and 2/3 at 7.63 Å", "energy_meV_per_magnetic_atom": 0.1}]}, "ground_state": {"method": "r²SCAN+rVV10", "program": "dft", "energy_above_hull_meV_per_atom": 3}, "notes_on_the_results": {"notes": ["By their coarse meshes of k-points, the list's energies can be several meV off.", "The lowest orders that were compared lie within 1 meV per magnetic atom of each other, so in this method the crystal would order only below about 10 K, if at all, unless other pairs of spins couple more strongly.", "The magnetic order is undecided, since the lowest states are too close to rank with confidence. One of them has opposed spins and no net moment, and the values are for another.", "This is the lowest state found from seven collinear starts. The list's distances and energies, per Pa, are from rougher runs with fewer k-points, on the structure relaxed from parallel spins. With the full k-points, and relaxed only where that promised a gain, the best other state lies within 0.1 meV per Pa of it. The list leaves out further states, from +0.1 up."]}}